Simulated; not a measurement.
{"material": "amorphous SiO₂/largely crystalline HfO₂ with an oxide layer of 50% Rb and 50% Zr", "family": "dipole layers between amorphous silica and largely crystalline hafnia", "design": {"dopant": "Rb", "codopant": "Zr", "share": 50}, "added_cations_1e14_per_cm2": {"Rb": 3.63, "Zr": 3.63}, "method": "Learned potentials made this structure. NEP89 quenched the two films, and PET-MAD relaxed them, and then, with every mass set to 25 u, melted the middle of the stack at 5000 K, held it at 3200 K for 4.5 ps, cooled it to 1400 K in 9 ps and then to 100 K, and relaxed it. r²SCAN at 500 eV (PAW, Γ point, dipole correction) then relaxed it for up to 12 steps, towards 0.12 eV/Å. Atoms tagged 0 stayed where the potentials put them, and those tagged 2 moved as one body. The undoped stacks' and crystalline oxides' values were calculated beforehand in the DFT code, with the same PAW files. A threshold shift is the vacuum step of a blank, which is the same stack with a layer of HfO₂, less this stack's.", "check_against_measurements": "This method missed its check: for six elements, differences between mean shifts were 0.32 V off, where 0.25 was allowed and predicting no change gives 0.44. That supports a large change's direction, and not its size. The other quantities are unchecked. No measured shift was compared for Rb. No measured shift was compared for Zr.", "limits": "There is no silicon channel, gate metal or fixed charge, and the layer was put at the interface by hand. The potentials have no explicit long-range electrostatics. PET-MAD's energies favour large dipoles more than r²SCAN's do, so it probably exaggerates differences between layers. The slab's free faces can set its gap. The melt's height is fixed by an assumed volume for each oxide, which the added thickness mostly repeats.", "note": "This is one small glass. Its step scatters from glass to glass by 0.6 to 1.2 V, depending on the layer, so only the mean of many is a prediction. A state's shares are as the DFT code divides it among the atoms, and another division would give other shares.", "zero_of_the_shifts": "The blank only adds HfO₂ to HfO₂, which should shift nothing, yet its vacuum step lies 0.26 ± 0.05 V from that of the stack with no layer, for an unknown cause. So the zero of these shifts is unsure by about that much, and those from the blank were mostly more negative than the measured ones.", "threshold_shift_of_all_cells_V": {"mean": -1.13, "standard_error": 0.084, "cells": 127, "mean_from_the_stack_with_no_layer": -0.869}, "r2SCAN": {"vacuum_step_hafnia_less_silica_eV": -0.596, "slab_gap_eV": 3.183, "highest_filled_state_shares": {"O": 0.95, "Si": 0.0, "Hf": 0.05, "Zr": 0.0, "Rb": 0.0}, "lowest_empty_state_shares": {"O": 0.3, "Si": 0.04, "Hf": 0.0, "Zr": 0.64, "Rb": 0.02}, "threshold_shift_V": -1.094, "largest_force_left_eV_per_angstrom": 0.096, "dopants": {"Rb": {"effective_coordination_number": 7.0, "oxygen_bond_angstrom": 2.963, "share_of_its_oxygens_on_Si": 0.62, "share_of_its_oxygens_on_Hf": 0.5}, "Zr": {"effective_coordination_number": 5.18, "oxygen_bond_angstrom": 2.098, "share_of_its_oxygens_on_Si": 0.43, "share_of_its_oxygens_on_Hf": 0.57}}, "Si_O_Si_bridges": 43, "oxygens_on_one_Si": 11, "O_O_bonds": 0}, "structure_from_the_learned_potentials": {"cell_angstrom": [10.5, 10.5, 29.0], "elements": "O O O O O O O O O Si O O Si Si O Si Si Si O O O O O O O Si O O O O O Si O O O O O O O O O O Si Si Si O Si O O O Si O O O Si Si O O Si Si Si O Si O Si Si O O Si O Si Si O Hf O O O O O O O Hf Hf O O O Hf Hf O Hf O O O Hf Hf O Hf O O O Hf O O O O O O Hf O O O O Hf O O Hf O Hf Hf O O O O Hf O Hf O O O O O Hf O Hf Hf O Hf Hf O Hf O Hf O O O O Zr O O O O O O Rb O Zr Zr O Zr Rb Rb Rb", "tags": "100100010010101110101101110110001101111000110010000000101110111110110000222121121221112121122211111112121211212221111122122112111222221221222122111111111111111111", "positions_angstrom": [[2.483, 2.081, 10.369], [7.977, 2.748, 6.74], [0.426, 9.484, 7.322], [2.326, 10.282, 14.483], [2.584, 2.646, 5.612], [4.185, 0.449, 6.073], [9.515, 9.741, 5.135], [1.633, 5.715, 9.772], [2.039, 4.202, 7.638], [7.746, 1.691, 7.935], [0.714, 10.128, 12.278], [6.371, 1.012, 7.478], [2.227, 0.798, 9.38], [0.568, 9.525, 5.696], [7.983, 6.884, 14.866], [5.475, 5.668, 9.4], [1.556, 5.569, 11.378], [9.56, 9.828, 8.11], [6.15, 9.516, 10.432], [1.297, 8.131, 5.198], [8.828, 6.207, 9.884], [3.574, 10.385, 9.69], [8.597, 4.931, 5.498], [7.87, 6.499, 12.095], [7.585, 2.248, 9.462], [2.647, 2.663, 11.879], [0.085, 3.268, 6.11], [5.092, 7.413, 12.772], [2.646, 6.602, 12.036], [8.351, 9.051, 7.354], [9.152, 0.88, 7.94], [5.559, 10.349, 6.731], [4.244, 2.756, 12.213], [0.01, 5.802, 11.877], [2.138, 6.81, 7.374], [0.79, 0.167, 9.835], [9.36, 9.297, 9.639], [6.85, 2.163, 12.034], [1.976, 4.122, 11.903], [9.245, 4.48, 8.082], [2.243, 1.184, 7.764], [7.773, 6.522, 7.449], [8.973, 5.525, 11.403], [3.2, 10.229, 15.923], [9.147, 3.828, 6.574], [1.614, 5.299, 5.315], [5.677, 2.832, 13.034], [8.038, 7.598, 5.112], [1.598, 0.23, 5.362], [6.657, 4.666, 8.709], [1.607, 3.85, 6.12], [4.051, 5.562, 8.632], [10.165, 6.702, 6.478], [6.602, 9.758, 5.591], [8.104, 2.38, 10.993], [1.216, 6.734, 6.039], [1.844, 1.819, 13.01], [4.037, 8.008, 10.324], [4.778, 9.272, 9.541], [2.69, 1.112, 6.195], [4.192, 6.892, 11.525], [2.29, 9.297, 16.838], [10.056, 10.288, 11.074], [6.349, 7.028, 9.521], [1.075, 0.482, 13.63], [8.066, 5.465, 8.63], [4.895, 5.515, 10.948], [9.278, 1.275, 11.206], [8.619, 6.443, 6.076], [5.19, 9.317, 7.963], [2.451, 5.576, 8.386], [8.099, 9.102, 5.742], [5.51, 3.984, 22.07], [4.04, 7.485, 23.458], [2.745, 2.238, 23.832], [7.131, 7.233, 17.914], [5.187, 9.234, 23.883], [9.259, 5.509, 19.771], [1.575, 0.588, 18.419], [8.04, 3.986, 21.88], [9.082, 2.457, 19.541], [6.627, 5.734, 22.361], [1.376, 2.237, 22.358], [10.141, 9.066, 16.387], [7.21, 4.447, 17.942], [5.392, 6.135, 15.656], [1.377, 9.236, 22.355], [5.524, 5.49, 17.605], [10.438, 2.234, 23.884], [3.214, 7.458, 19.554], [9.702, 7.848, 18.76], [2.746, 9.239, 23.83], [2.744, 5.74, 23.831], [4.04, 0.484, 23.46], [2.845, 3.888, 19.768], [1.255, 3.99, 18.387], [7.788, 4.017, 19.743], [10.244, 2.127, 16.727], [3.931, 2.251, 19.455], [3.661, 1.172, 16.456], [8.74, 7.611, 16.561], [2.79, 7.486, 21.873], [1.726, 5.784, 20.268], [5.185, 5.734, 23.883], [10.223, 0.687, 14.473], [7.994, 5.737, 23.837], [6.706, 2.299, 20.271], [9.175, 0.515, 16.271], [0.26, 3.987, 22.071], [10.052, 6.042, 16.788], [0.261, 7.487, 22.07], [10.438, 9.236, 23.883], [9.291, 7.486, 23.463], [4.204, 9.41, 19.364], [1.516, 2.24, 20.327], [0.285, 2.13, 18.589], [4.689, 9.465, 15.839], [0.764, 9.21, 18.162], [4.039, 3.984, 23.461], [8.04, 0.486, 21.878], [4.577, 7.406, 17.978], [7.996, 2.238, 23.838], [8.042, 7.485, 21.879], [5.546, 1.93, 16.416], [4.961, 3.706, 16.86], [6.628, 2.236, 22.363], [9.438, 0.207, 18.408], [1.744, 7.308, 18.212], [6.733, 5.787, 20.273], [2.79, 0.486, 21.874], [5.512, 0.486, 22.071], [9.293, 0.485, 23.462], [0.261, 0.486, 22.067], [1.375, 5.738, 22.357], [8.037, 7.305, 19.781], [5.187, 2.235, 23.888], [6.628, 9.236, 22.36], [3.059, 0.511, 19.786], [5.514, 7.485, 22.07], [9.29, 3.985, 23.464], [7.996, 9.238, 23.836], [0.346, 5.853, 18.603], [2.788, 3.986, 21.876], [10.437, 5.736, 23.885], [5.474, 1.9, 14.326], [8.853, 9.297, 11.847], [6.347, 6.224, 13.975], [6.205, 4.308, 13.429], [7.158, 9.197, 20.057], [8.663, 3.927, 11.304], [7.548, 9.351, 16.504], [4.078, 5.356, 19.166], [6.218, 0.58, 18.114], [2.515, 6.88, 15.444], [1.69, 9.138, 20.139], [7.723, 8.198, 10.606], [5.759, 9.055, 17.579], [7.563, 1.613, 15.985], [7.697, 0.671, 19.552], [7.275, 10.206, 13.79], [9.132, 3.971, 15.139], [4.197, 10.211, 12.562]]}, "structure_after_r2SCAN": {"cell_angstrom": [10.5, 10.5, 29.0], "elements": "O O O O O O O O O Si O O Si Si O Si Si Si O O O O O O O Si O O O O O Si O O O O O O O O O O Si Si Si O Si O O O Si O O O Si Si O O Si Si Si O Si O Si Si O O Si O Si Si O Hf O O O O O O O Hf Hf O O O Hf Hf O Hf O O O Hf Hf O Hf O O O Hf O O O O O O Hf O O O O Hf O O Hf O Hf Hf O O O O Hf O Hf O O O O O Hf O Hf Hf O Hf Hf O Hf O Hf O O O O Zr O O O O O O Rb O Zr Zr O Zr Rb Rb Rb", "tags": "100100010010101110101101110110001101111000110010000000101110111110110000222121121221112121122211111112121211212221111122122112111222221221222122111111111111111111", "positions_angstrom": [[2.499, 2.162, 10.273], [7.977, 2.748, 6.74], [0.426, 9.484, 7.322], [2.359, 10.32, 14.385], [2.584, 2.646, 5.612], [4.185, 0.449, 6.073], [9.515, 9.741, 5.135], [1.622, 5.719, 9.76], [2.039, 4.202, 7.638], [7.746, 1.691, 7.935], [0.753, 10.06, 12.208], [6.371, 1.012, 7.478], [2.237, 0.827, 9.369], [0.568, 9.525, 5.696], [7.951, 7.008, 14.702], [5.478, 5.675, 9.394], [1.56, 5.591, 11.365], [9.56, 9.828, 8.11], [6.149, 9.524, 10.425], [1.297, 8.131, 5.198], [8.86, 6.218, 9.852], [3.59, 10.426, 9.688], [8.597, 4.931, 5.498], [7.871, 6.492, 12.033], [7.589, 2.256, 9.449], [2.687, 2.706, 11.789], [0.085, 3.268, 6.11], [5.08, 7.499, 12.701], [2.641, 6.642, 12.003], [8.351, 9.051, 7.354], [9.152, 0.88, 7.94], [5.559, 10.349, 6.731], [4.284, 2.813, 12.09], [0.016, 5.824, 11.858], [2.138, 6.81, 7.374], [0.806, 0.197, 9.812], [9.394, 9.292, 9.633], [6.878, 2.175, 12.0], [1.997, 4.153, 11.897], [9.245, 4.48, 8.082], [2.243, 1.184, 7.764], [7.773, 6.522, 7.449], [8.99, 5.528, 11.363], [3.289, 10.304, 15.792], [9.147, 3.828, 6.574], [1.614, 5.299, 5.315], [5.692, 2.869, 12.957], [8.038, 7.598, 5.112], [1.598, 0.23, 5.362], [6.657, 4.666, 8.709], [1.607, 3.85, 6.12], [4.051, 5.562, 8.632], [10.165, 6.702, 6.478], [6.602, 9.758, 5.591], [8.133, 2.382, 10.973], [1.216, 6.734, 6.039], [1.904, 1.791, 12.863], [4.016, 8.025, 10.265], [4.777, 9.297, 9.534], [2.69, 1.112, 6.195], [4.179, 6.938, 11.479], [2.425, 9.339, 16.711], [10.071, 10.283, 11.045], [6.354, 7.032, 9.506], [1.114, 0.487, 13.512], [8.066, 5.465, 8.63], [4.886, 5.551, 10.941], [9.302, 1.276, 11.174], [8.619, 6.443, 6.076], [5.19, 9.317, 7.963], [2.451, 5.576, 8.386], [8.099, 9.102, 5.742], [5.545, 4.085, 21.793], [4.076, 7.586, 23.18], [2.78, 2.338, 23.555], [7.184, 7.306, 17.668], [5.222, 9.335, 23.606], [9.304, 5.611, 19.513], [1.607, 0.682, 18.155], [8.075, 4.087, 21.603], [9.143, 2.558, 19.274], [6.662, 5.835, 22.083], [1.411, 2.338, 22.08], [10.22, 9.166, 16.136], [7.305, 4.538, 17.662], [5.368, 6.194, 15.515], [1.412, 9.337, 22.078], [5.579, 5.586, 17.46], [10.473, 2.335, 23.607], [3.238, 7.563, 19.324], [9.737, 7.942, 18.49], [2.781, 9.34, 23.552], [2.779, 5.841, 23.554], [4.075, 0.585, 23.183], [2.885, 3.989, 19.504], [1.306, 4.09, 18.107], [7.859, 4.108, 19.471], [10.262, 2.248, 16.47], [3.987, 2.356, 19.238], [3.682, 1.258, 16.344], [8.808, 7.723, 16.352], [2.825, 7.587, 21.595], [1.743, 5.873, 20.006], [5.22, 5.834, 23.605], [10.237, 0.763, 14.274], [8.03, 5.838, 23.559], [6.764, 2.406, 20.0], [9.196, 0.622, 16.058], [0.295, 4.088, 21.793], [10.102, 6.138, 16.524], [0.296, 7.588, 21.792], [10.474, 9.337, 23.606], [9.326, 7.587, 23.185], [4.256, 9.523, 19.161], [1.558, 2.346, 20.049], [0.342, 2.23, 18.314], [4.79, 9.589, 15.675], [0.811, 9.3, 17.917], [4.074, 4.084, 23.183], [8.076, 0.587, 21.601], [4.646, 7.516, 17.804], [8.032, 2.339, 23.56], [8.077, 7.586, 21.601], [5.565, 2.025, 16.308], [4.975, 3.797, 16.759], [6.663, 2.337, 22.085], [9.507, 0.309, 18.17], [1.779, 7.379, 17.97], [6.761, 5.873, 19.975], [2.825, 0.587, 21.597], [5.547, 0.587, 21.793], [9.328, 0.585, 23.184], [0.297, 0.587, 21.789], [1.41, 5.838, 22.079], [8.086, 7.385, 19.52], [5.222, 2.336, 23.61], [6.663, 9.336, 22.083], [3.102, 0.626, 19.518], [5.549, 7.586, 21.792], [9.325, 4.086, 23.187], [8.031, 9.339, 23.558], [0.392, 5.937, 18.34], [2.823, 4.087, 21.599], [10.472, 5.837, 23.608], [5.424, 1.928, 14.222], [8.844, 9.306, 11.825], [6.334, 6.278, 13.863], [6.23, 4.337, 13.354], [7.19, 9.284, 19.737], [8.7, 3.931, 11.261], [7.627, 9.467, 16.358], [4.11, 5.48, 18.985], [6.249, 0.694, 17.925], [2.528, 6.976, 15.229], [1.724, 9.232, 19.878], [7.729, 8.207, 10.606], [5.841, 9.147, 17.458], [7.575, 1.707, 15.787], [7.768, 0.785, 19.318], [7.152, 10.187, 13.725], [9.04, 4.07, 14.988], [4.203, 10.296, 12.488]]}, "run_times": ["melt and quench of 2 cells with the learned potential PET-MAD, 64 runs (162 atoms): 2,123 to 4,220 s each on 4 vCPUs (AMD EPYC, Intel Xeon).", "r²SCAN relaxation, 127 runs (162 atoms): 100 to 1,238 s each on 16 vCPUs (AMD EPYC, Intel Xeon).", "HSE06 single point, 4 runs (162 atoms): 411 to 592 s each on 16 vCPUs (AMD EPYC)."]}